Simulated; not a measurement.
{"step": "Al(CH3CH(CH2)CH3)Br2* → Al(CH3CH(CH2)CH3)Br* + Br*", "abbreviations": {"CH3CH(CH2)CH3": "isobutyl, C4H9"}, "face": "Al₃Ti(110)", "about": "Part of a network of reactions for the thermal atomic layer deposition of Al3Ti on itself. The slab was cut from the crystal at rev-vdW-DF2's lattice (a = 3.833, c = 8.610 Å), and is 8.1 Å thick, with its lowest 57% of atoms held and Al outermost. In rev-vdW-DF2 it had the lowest surface energy of 23 endings of 9 low-index faces that aren't polar, each in its smallest cell, at chemical potentials midway between those of the film's equilibria with its two neighbouring solids. In rev-vdW-DF2's tests of this slab with Cl, CO and an adatom, a finer k-mesh than the energies' moved an energy of adsorption by up to 0.03 eV (1.9%), a wider cell (where the site was the same) by 0.007 eV (0.5%), and more held layers by 0.07 eV (4.5%), where the percentages are of those energies' mean size.", "method": "Plane-wave PAW DFT in our DFT code. rev-vdW-DF2 made the structures and vibrations, from starts that learned potentials proposed, and r²SCAN+rVV10, optB88-vdW and RPBE are single points on those structures. optB88-vdW is close kin to rev-vdW-DF2, so their agreement shows little, and RPBE has no dispersion, so it binds large fragments too weakly. A star marks what is adsorbed. Each fragment is alone in its cell on a clean face, where a film that grows is crowded and rough. Energies are electronic, with no zero-point energy unless they say so. The slab is Al66Ti18, with its lowest 48 atoms held, in a cell of 1.40 nm² by 27.5 Å, with a dipole correction. Its k-mesh is 2×2 shifted for structures and 3×3 shifted for energies, which are extrapolated from a Gaussian smearing of 0.2 eV. Each energy had a search for lower electronic states. rev-vdW-DF2's also tested for a magnet, and the other methods have spin only where it found one. Wavenumbers are with the slab held still, so by the reduced mass the stretch of a bond to one of its atoms is too low, by up to about half where that atom is much the lighter. Reactants and products are each at their lowest found, and apart, from runs that aren't among those timed here. Free molecules and solids were relaxed in rev-vdW-DF2 too, in cells and meshes of their own, and each method has one cutoff for them and the slab. Atoms count as bonded within 1.22 times the sum of their covalent radii plus 0.1 Å, and hollows of different stacking aren't told apart.", "search": "The learned potential PET-MAD began 18 scans and 40 guesses with the bonds half made, and refined the lowest, which it also tried at 24 other places. Another learned potential climbed from 32 copies of the lowest tops. DFT tried 4 of the lowest paths, and a lower one may exist. Moves between sites and conformers are taken to be faster than the step. One calculator jumped between all these structures, which is the likely cause of any warning on its trajectory's energy.", "known_errors": ["Against 15 barriers of small molecules on Ru, Rh, Ir and NiAl, derived from measurements (three are those of functionals that match molecular beams, one of them RPBE), the mean absolute error was 0.41 eV (46% of the mean size) in rev-vdW-DF2, 0.50 (55%) in r²SCAN+rVV10, 0.35 (39%) in optB88-vdW and 0.16 (18%) in RPBE. On average rev-vdW-DF2 put the 7 from the gas 0.56 eV (77%) too low, the 5 splittings on the surface 0.29 eV (31%) too low and the 3 recombinations 0.28 eV (22%) too high. In rev-vdW-DF2, 29 differences between them of over 0.2 eV (0.87 on average) were 58% off, and 86% had the right sign. So rev-vdW-DF2 missed our pass mark (0.2 eV and 25%, with differences under 50% off and 85% right in sign). RPBE met it. Trends between faces are barely tested. No measured case had a halogen, a precursor or a large ligand, or was on Mo or a silicide.", "In all 26 whole reactions that were checked against tabulated enthalpies (of metal halides, carbonyls and RuO₄), all four methods put the way from the gaseous precursor to the film too far uphill, by a mean 1.6 to 1.9 eV a molecule (47% to 57% of the mean size). Their spread doesn't show this error, and how it's shared among the steps is unknown.", "A random 162 steps were searched again on PET-MAD alone, about three times as hard and from another seed. In rev-vdW-DF2 its top was over 0.1 eV lower (about 14% of a typical barrier) in 24, and that much higher in 11. Only 10 of the lower ones were converged saddles that lead to the products, and those were at most 0.5 eV lower.", "As a test of the program alone, VASP made r²SCAN+rVV10 single points on the same structures for 1099 steps of smaller fragments without spin. Its barriers differed from our DFT code's by a mean 0.004 eV (0.6% of their mean size), and by at most 0.03."], "outcome": "The top is a saddle that was converged on DFT's forces, with a negative curvature along its mode. DFT relaxations from its two sides gave the structures before and after it. Those could stop at 0.05 eV/Å, so either may be a shelf and no true minimum.", "top_above_the_reactants_eV": {"rev-vdW-DF2": 0.1, "r²SCAN+rVV10": 0.11, "optB88-vdW": 0.1, "RPBE": 0.07, "range": "0.04 eV, of values near zero (0.01 eV without RPBE)"}, "top_above_the_free_molecule_eV": {"rev-vdW-DF2": -1.91, "r²SCAN+rVV10": -1.96, "optB88-vdW": -1.93, "RPBE": -0.72, "range": "1.24 eV, 76% of their mean size (0.05 eV without RPBE)", "signs": "agree"}, "reaction_energy_eV": {"rev-vdW-DF2": 0.12, "r²SCAN+rVV10": 0.12, "optB88-vdW": 0.14, "RPBE": -0.05, "range": "0.19 eV, 177% of their mean size (0.02 eV without RPBE)", "signs": "differ, but only by RPBE's"}, "rates": {"about": "By transition-state theory, at kT/h over the highest in free energy of the top and the two sides, with no tunnelling, diffusion or count of equivalent paths. Where two fragments meet, a constant is per site, and is to be multiplied by both coverages. The adsorbate's atoms vibrate harmonically on a rigid slab, with imaginary modes and those under 50 cm⁻¹ raised to that, which understates the entropy of what is loosely bound.", "°C": [200, 300, 400], "forward": {"rev-vdW-DF2_zero_point_change_to_the_top_eV": 0.0, "rev-vdW-DF2_prefactor_over_the_top_at_300_°C_per_s": "3.7e+12", "log10_rate_constant_per_s": {"rev-vdW-DF2": [11.5, 11.7, 11.9], "r²SCAN+rVV10": [11.4, 11.6, 11.8], "optB88-vdW": [11.5, 11.7, 11.8], "RPBE": [11.8, 11.9, 12.0], "range": [0.4, 0.3, 0.2], "range_without_RPBE": [0.1, 0.1, 0.1]}}, "backward": {"rev-vdW-DF2_zero_point_change_to_the_top_eV": 0.0, "rev-vdW-DF2_prefactor_over_the_top_at_300_°C_per_s": "1.1e+12", "log10_rate_constant_per_s": {"rev-vdW-DF2": [12.2, 12.2, 12.2], "r²SCAN+rVV10": [12.0, 12.0, 12.0], "optB88-vdW": [12.4, 12.3, 12.3], "RPBE": [10.7, 10.9, 11.1], "range": [1.7, 1.4, 1.2], "range_without_RPBE": [0.4, 0.3, 0.3]}}, "from_the_gas": {"about": "Of an ideal gas that is trapped at every collision, and then either leaves or takes this step, on 15 sites a nm².", "collisions_per_site_and_s_at_10_Pa": [5200.0, 4700.0, 4300.0], "log10_chance_per_collision": {"rev-vdW-DF2": [0.0, 0.0, 0.0], "r²SCAN+rVV10": [0.0, 0.0, 0.0], "optB88-vdW": [0.0, 0.0, 0.0], "RPBE": [0.0, -0.1, -0.5], "range": [0.0, 0.1, 0.5], "range_without_RPBE": [0.0, 0.0, 0.0]}}}, "in_rev-vdW-DF2": {"apart": {"Al(CH3CH(CH2)CH3)Br2*": "Al to 4 Al and 1 Ti; Br to 1 Al (×2)", "Al(CH3CH(CH2)CH3)Br*": "Al to 4 Al and 1 Ti; Br to 1 Al", "Br*": "Br to 2 Al"}, "along_the_path": {"before": {"eV_against_the_top_on_the_structures_mesh": -0.09, "parting_Al1–Br2_Å": 2.67, "bonded": "Al to 4 Al and 1 Ti; Br to 1 Al (×2)"}, "top": {"eV_against_the_top_on_the_structures_mesh": 0.0, "parting_Al1–Br2_Å": 3.26, "bonded": "Al to 4 Al and 1 Ti; Br to 2 Al; Br to 1 Al"}, "after": {"eV_against_the_top_on_the_structures_mesh": -0.02, "parting_Al1–Br2_Å": 3.69, "bonded": "Al to 4 Al and 1 Ti; Br to 2 Al; Br to 1 Al"}}, "at_the_top": {"bonds_to_the_slab_Å": {"Al1–Ti(s)": [2.7], "Al1–Al(s)": [2.92, 2.95, 2.96, 2.99], "Br2–Al(s)": [2.48, 2.97], "Br3–Al(s)": [2.52]}, "own_bonds_Å": {"Al1–Br3": 2.58, "Al1–C4": 1.99, "C4–C7": 1.54, "C7–C9": 1.53, "C7–C13": 1.53}, "bader_charge_e": -1.23, "bader_charges_e": {"Al1": 1.07, "Br2": -0.76, "Br3": -0.81, "C4": -0.67, "C7": 0.07, "C9": 0.02, "C13": 0.02}, "work_function_eV": {"clean": 4.3, "with_it": 4.54}, "d_band_centre_of_the_bonded_atoms_when_clean_eV": 1.23, "largest_move_of_a_slab_atom_Å": 0.11, "wavenumbers_cm-1": "36i 29 35 45 50 64 77 88 120 138 142 162 201 231 242 269 339 371 416 611 638 800 892 927 936 985 1042 1137 1153 1174 1302 1302 1346 1364 1381 1422 1436 1445 1448 2827 2874 2914 2921 2936 2973 2985 2987 2992", "structure_Å": "Al1 0.00 0.00 1.45; Br2 2.36 2.06 2.35; Br3 1.44 -1.82 2.60; C4 -1.07 0.69 2.98; H5 -0.53 0.52 3.93; H6 -1.12 1.79 2.86; C7 -2.50 0.12 3.08; H8 -2.95 0.09 2.06; C9 -2.49 -1.31 3.63; H10 -2.10 -1.33 4.66; H11 -3.51 -1.73 3.65; H12 -1.86 -1.98 3.02; C13 -3.41 1.02 3.93; H14 -3.45 2.04 3.52; H15 -3.02 1.09 4.96; H16 -4.43 0.63 3.98; Ti(s) 0.07 0.03 -1.25; Al(s) -1.31 -2.13 -0.06; Al(s) 1.43 2.19 0.06; Al(s) 1.49 -2.15 0.09; Al(s) -1.32 2.22 -0.06; Al(s) 4.17 2.18 0.01"}}, "notes": ["No barrier was sought between the gas and its adsorbed state.", "In optB88-vdW the top lies below the reactants or the products, so the barrier is only the rise to the higher of those."], "run_times": ["a search for a fragment's poses with the learned potential PET-MAD (100 atoms): 934 s on 16 vCPUs (AMD EPYC).", "a search for a step's saddles with the learned potential PET-MAD (100 atoms): 600 s on 16 vCPUs (Intel Xeon).", "rev-vdW-DF2 search for a saddle and its ends in our DFT code, with the learned potential PET-MAD choosing the steps, 2 runs (100 atoms): 208 to 539 s each on 16 vCPUs (AMD EPYC, Intel Xeon).", "rev-vdW-DF2 relaxation of a slab in our DFT code (84 atoms): 22 s on 16 vCPUs (AMD EPYC).", "rev-vdW-DF2 single point on a slab in our DFT code, with a search for lower electronic states, 3 runs (84 to 100 atoms): 15 to 821 s each on 16 vCPUs (AMD EPYC, Intel Xeon).", "r²SCAN+rVV10 single point on a slab in our DFT code, with a search for lower electronic states, 2 runs (84 to 100 atoms): 85 to 430 s each on 16 vCPUs (AMD EPYC, Intel Xeon).", "optB88-vdW single point on a slab in our DFT code, with a search for lower electronic states, 2 runs (84 to 100 atoms): 29 to 56 s each on 16 vCPUs (AMD EPYC).", "RPBE single point on a slab in our DFT code, with a search for lower electronic states, 2 runs (84 to 100 atoms): 21 to 46 s each on 16 vCPUs (AMD EPYC).", "searches for saddles and their ends with a learned potential, and not DFT (100 atoms): 44 s on one shared H100.", "rev-vdW-DF2 force constants of an adsorbate by finite differences in our DFT code, 3 runs (100 atoms): 391 to 604 s each on 16 vCPUs (AMD EPYC)."]}